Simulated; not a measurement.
{"fragment": "SiFCH3", "formula": "SiCH3F", "face": "CsCl-type RuSi(110)", "about": "Part of a network of reactions for the thermal atomic layer deposition of RuSi on itself. The slab was cut from the crystal at rev-vdW-DF2's lattice (a = 2.931 Å), and is 6.3 Å thick, with its lowest 50% of atoms held and Ru and Si outermost. In rev-vdW-DF2 it had the lowest surface energy of 8 endings of 5 low-index faces that aren't polar, each in its smallest cell, at chemical potentials midway between those of the film's equilibria with its two neighbouring solids. In rev-vdW-DF2's tests of this slab with Cl, CO and an adatom, a finer k-mesh than the energies' moved an energy of adsorption by up to 0.03 eV (1.5%), a wider cell (where the site was the same) by 0.02 eV (1.1%), and more held layers by 0.04 eV (2.2%), where the percentages are of those energies' mean size. The film is taken to be this form of the crystal, though it may grow in another, or be amorphous.", "method": "Plane-wave PAW DFT. rev-vdW-DF2 made the structures and vibrations, from starts that learned potentials proposed, and r²SCAN+rVV10, optB88-vdW and RPBE are single points on those structures. optB88-vdW is close kin to rev-vdW-DF2, so their agreement shows little, and RPBE has no dispersion, so it binds large fragments too weakly. A star marks what is adsorbed. Each fragment is alone in its cell on a clean face, where a film that grows is crowded and rough. Energies are electronic, with no zero-point energy unless they say so. The slab is Ru32Si32, with its lowest 32 atoms held, in a cell of 0.97 nm² by 22.5 Å, with a dipole correction. Its k-mesh is 2×2 shifted for structures and 3×3 for energies, which are extrapolated from a Gaussian smearing of 0.2 eV. Each energy had a search for lower electronic states. rev-vdW-DF2's also tested for a magnet, and the other methods have spin only where it found one. Free molecules and solids were relaxed in rev-vdW-DF2 too, in cells and meshes of their own, and each method has one cutoff for them and the slab. Atoms count as bonded within 1.22 times the sum of their covalent radii plus 0.1 Å, and hollows of different stacking aren't told apart. Wavenumbers are with the slab held still, so by the reduced mass the stretch of a bond to one of its atoms is too low, by up to about half where that atom is much the lighter.", "search": "The learned potential PET-MAD relaxed 112 starts, which were made by docking it at random sites. It then tried 64 changes to the lowest. Another learned potential relaxed 144 more starts. DFT relaxed 3 of the proposed structures.", "known_errors": ["Against 9 binding energies of H, O and small molecules on Ru, Rh and Ir, derived from measurements, the mean absolute error was 0.33 eV (29% of the mean size) in rev-vdW-DF2, 0.49 (43%) in r²SCAN+rVV10, 0.33 (29%) in optB88-vdW and 0.29 (25%) in RPBE. In rev-vdW-DF2, all of them were too strong. RPBE's error is mostly that of NH₃ and two alkanes, which it binds too weakly or not at all. In rev-vdW-DF2, 7 differences between them of over 0.2 eV (0.61 on average) were 25% off, and 100% had the right sign. So rev-vdW-DF2 missed our pass mark (0.2 eV and 25%, with differences under 50% off and 85% right in sign). Trends between faces are barely tested. No measured case had a halogen, a precursor or a large ligand, or was on Mo or a compound.", "A random 75 early fragments were searched again, about three times as hard and from another seed. In rev-vdW-DF2 that found a state over 0.1 eV lower (3% of a mean formation energy) in 6 of them, by at most 0.8 eV. The larger ones among them had had about 50 to 65 starts on PET-MAD, where later ones have 112."], "formation_energy_eV": {"reaction": "CH4(g) + SiH4(g) + HF(g) → SiFCH3* + 3 H2(g)", "rev-vdW-DF2": -1.97, "r²SCAN+rVV10": -2.03, "optB88-vdW": -1.95, "RPBE": -1.19, "range": "0.84 eV, 47% of their mean size (0.08 eV without RPBE)", "signs": "agree"}, "in_rev-vdW-DF2": {"bonded": "Si to 2 Ru and 1 Si", "bonds_to_the_slab_Å": {"Si5–Ru(s)": [2.45, 2.45], "Si5–Si(s)": [2.92]}, "own_bonds_Å": {"C1–H2": 1.1, "C1–H3": 1.1, "C1–H4": 1.1, "C1–Si5": 1.87, "Si5–F6": 1.64}, "bader_charge_e": 0.29, "bader_charges_e": {"C1": -0.72, "H2": 0.03, "H3": 0.03, "H4": 0.02, "Si5": 1.8, "F6": -0.87}, "work_function_eV": {"clean": 5.14, "with_it": 5.07}, "d_band_centre_of_the_bonded_atoms_when_clean_eV": -1.33, "largest_move_of_a_slab_atom_Å": 0.12, "wavenumbers_cm-1": "68 85 98 133 173 198 199 317 684 704 747 801 1221 1387 1389 2934 3010 3026", "poses_and_their_eV_above_it_on_the_structures_mesh": [["Si to 2 Ru and 1 Si", 0.0], ["Si to 1 Ru", 0.32]], "structure_Å": "C1 0.00 0.00 3.26; H2 0.42 0.81 3.88; H3 -0.63 -0.63 3.91; H4 0.82 -0.61 2.86; Si5 -1.06 0.75 1.91; F6 -2.18 1.55 2.80; Si(s) -2.80 1.98 -0.08; Ru(s) -0.22 1.93 -0.06; Ru(s) -1.89 -0.43 -0.06"}, "run_times": ["a search for a fragment's poses with the learned potential PET-MAD (70 atoms): 311 s on 16 vCPUs (AMD EPYC).", "relaxations with a learned potential, and not DFT (70 atoms): 21 s on one shared H100.", "rev-vdW-DF2 relaxation of a slab, 4 runs (64 to 70 atoms): 22 to 144 s each on 16 vCPUs (AMD EPYC, Intel Xeon).", "rev-vdW-DF2 single point on a slab, with a search for lower electronic states, 3 runs (64 to 70 atoms): 13 to 535 s each on 16 vCPUs (AMD EPYC, Intel Xeon).", "r²SCAN+rVV10 single point on a slab, with a search for lower electronic states, 2 runs (64 to 70 atoms): 57 to 185 s each on 16 vCPUs (AMD EPYC, Intel Xeon).", "optB88-vdW single point on a slab, with a search for lower electronic states, 2 runs (64 to 70 atoms): 25 to 47 s each on 16 vCPUs (AMD EPYC, Intel Xeon).", "RPBE single point on a slab, with a search for lower electronic states, 2 runs (64 to 70 atoms): 15 to 23 s each on 16 vCPUs (AMD EPYC).", "rev-vdW-DF2 force constants of an adsorbate by finite differences in the DFT code (70 atoms): 683 s on 16 vCPUs (Intel Xeon)."]}